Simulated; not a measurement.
{"formula": "Ag2MnF8", "space_group": "C2/m", "property": "phonon spectrum", "method": {"name": "harmonic phonons by finite displacements in r²SCAN+U", "program": "Our DFT code for the forces and phonopy 4.13 for the interpolation, with our own scripts for the force constants and sums", "known_error": "In our tests of r²SCAN, 11 of 136 crystals with a measured structure had an imaginary mode, and in 7 crystals whose lowest mode was at 20i to 73i cm⁻¹, VASP's lay within 9 cm⁻¹ of it."}, "notes": ["The force constants are from frozen waves at 6 distinct wavevectors, on a superlattice that is at least 9 Å across.", "The LO–TO splitting is from Born charges and ε∞ found by perturbation theory in our DFT code with PBEsol+U, on the crystal as relaxed in PBEsol+U, with a U of 5 eV on Ag and 3.9 eV on Mn, so the longitudinal modes and the highest frequency are less sure than the rest.", "The optical frequencies at Γ are without the shift of the longitudinal modes.", "The zone's boundary is listed only where a wave doubles the cell.", "The dispersion's lines are in the reciprocal axes of the conventional cell, and run from Γ up to the wave that doubles the primitive cell. A point with * is interpolated, which is least sure for the lowest branches, and can make a real mode imaginary. At ζ = 0 the longitudinal modes have their shift for that direction. On a superlattice under 10 Å across, a low mode with * can be off by half or more, as one was in our test of HfVGe.", "A negative frequency is an imaginary one.", "Wavevectors q are in the reciprocal axes of the conventional cell.", "The remaining notes are on the crystal's structure and ground state.", "r²SCAN+U can choose the wrong magnetic order, or give one to a crystal that really has none."], "caution": "Some of these results are doubtful; see the notes after them.", "values": {"has_imaginary_modes": true, "most_imaginary_frequency_cm-1": -70, "most_imaginary_at": "q = (1/2, 1/2, 1/2)", "highest_frequency_cm-1": 671, "optical_frequencies_at_gamma_cm-1": [53, 60, 94, 95, 120, 142, 153, 157, 178, 190, 192, 203, 244, 255, 264, 292, 299, 304, 312, 326, 376, 392, 428, 429, 492, 503, 564, 573, 587, 587], "highest_longitudinal_frequency_at_gamma_cm-1": 671, "frequencies_at_zone_boundary_cm-1": {"q = (1/2, 1/2, 1/2)": [-70, 39, 72, 82, 88, 98, 112, 114, 136, 141, 144, 158, 163, 173, 188, 212, 229, 255, 276, 291, 308, 308, 346, 360, 395, 432, 444, 484, 513, 563, 583, 590, 600], "q = (0, 0, 1/2)": [-23, 20, 32, 72, 78, 100, 115, 123, 126, 159, 165, 170, 188, 201, 203, 206, 215, 248, 278, 288, 310, 310, 332, 356, 408, 432, 442, 498, 500, 554, 583, 588, 607], "q = (1, 0, 1/2)": [27, 45, 69, 81, 88, 98, 123, 126, 149, 150, 150, 152, 184, 190, 196, 197, 207, 250, 273, 291, 308, 309, 345, 357, 395, 432, 446, 500, 503, 574, 583, 585, 596], "q = (1/2, 1/2, 0)": [30, 35, 72, 88, 98, 103, 106, 110, 126, 153, 153, 161, 171, 184, 208, 238, 248, 262, 292, 307, 309, 311, 344, 376, 385, 424, 433, 493, 505, 559, 587, 592, 655], "q = (1, 0, 0)": [32, 38, 46, 56, 66, 100, 110, 124, 138, 147, 155, 172, 180, 187, 212, 249, 255, 256, 292, 302, 303, 315, 337, 373, 377, 430, 431, 498, 523, 554, 585, 607, 614]}, "dispersion_cm-1": {"(ζ, 0, 0)": {"ζ = 0": [0, 0, 0, 54, 60, 94, 95, 120, 142, 157, 163, 178, 190, 192, 203, 244, 255, 264, 292, 300, 304, 312, 328, 376, 395, 429, 442, 492, 503, 566, 587, 587, 645], "ζ = 1/2*": [26, 27, 48, 67, 79, 95, 103, 114, 141, 156, 158, 170, 172, 190, 208, 251, 254, 261, 288, 303, 303, 313, 337, 376, 387, 430, 435, 498, 500, 566, 584, 598, 631], "ζ = 1": [32, 38, 46, 56, 66, 100, 110, 124, 138, 147, 155, 172, 180, 187, 212, 249, 255, 256, 292, 302, 303, 315, 337, 373, 377, 430, 431, 498, 523, 554, 585, 607, 614]}, "(0, ζ, 0)": {"ζ = 0": [0, 0, 0, 53, 60, 94, 95, 120, 142, 153, 157, 190, 192, 200, 211, 243, 264, 264, 292, 299, 304, 312, 326, 376, 392, 428, 429, 492, 503, 564, 573, 587, 671], "ζ = 1/4*": [-8, 21, 49, 58, 73, 97, 99, 120, 139, 149, 160, 176, 188, 200, 211, 244, 250, 262, 295, 303, 305, 313, 329, 377, 391, 427, 429, 489, 497, 564, 588, 590, 663], "ζ = 1/2*": [15, 28, 43, 92, 93, 106, 107, 119, 130, 143, 156, 161, 183, 190, 210, 240, 244, 260, 294, 308, 310, 312, 336, 377, 385, 426, 429, 482, 508, 563, 593, 607, 641], "ζ = 1": [32, 38, 46, 56, 66, 100, 110, 124, 138, 147, 155, 172, 180, 187, 212, 249, 255, 256, 292, 302, 303, 315, 337, 373, 377, 430, 431, 498, 523, 554, 585, 607, 614]}, "(0, 0, ζ)": {"ζ = 0": [0, 0, 0, 60, 62, 94, 95, 120, 142, 153, 157, 178, 190, 192, 203, 255, 264, 284, 292, 302, 304, 312, 329, 376, 392, 429, 430, 492, 503, 570, 587, 587, 608], "ζ = 1/4*": [16, 17, 50, 63, 80, 81, 93, 126, 132, 160, 162, 173, 191, 196, 200, 247, 250, 256, 272, 296, 307, 311, 330, 364, 402, 431, 437, 494, 501, 563, 585, 588, 607], "ζ = 1/2": [-23, 20, 32, 72, 78, 100, 115, 123, 126, 159, 165, 170, 188, 201, 203, 206, 215, 248, 278, 288, 310, 310, 332, 356, 408, 432, 442, 498, 500, 554, 583, 588, 607]}}, "density_of_states": {"bin_width_cm-1": 40, "percent_of_modes": [3, 8, 10, 11, 10, 6, 8, 10, 4, 5, 5, 1, 6, 0, 9, 2, 0], "percent_imaginary": 0.8}, "mean_frequency_cm-1": null, "zero_point_energy_meV_per_atom": null, "vibrational_entropy_J_per_K_mol_atoms": null, "isochoric_heat_capacity_J_per_K_mol_atoms": null}, "structure": {"cell": {"a": 8.875, "b": 7.045, "c": 4.638, "beta": 94.54}, "sites": [["Ag", "4i", 0.359, 0, 0.7399], ["Mn", "2a", 0, 0, 0], ["F", "4i", 0.1242, 0, 0.7036], ["F", "4i", 0.412, 0, 0.2536], ["F", "8j", 0.1194, 0.1798, 0.1784]], "relaxed_in": "r²SCAN+U (U = 1.7 eV on Mn)", "starting_structure": "a calculated one from the Alexandria database"}, "ground_state": {"method": "r²SCAN+U", "program": "our DFT code", "energy_above_hull_meV_per_atom": 39, "magnetic_order": "antiferromagnetic"}, "notes_on_the_results": {"notes": ["There are imaginary modes at 2 of the 6 wavevectors that were calculated. The lowest calculated mode is 70i cm⁻¹ at q = (1/2, 1/2, 1/2). It has 83% of its kinetic energy on F and 15% on Mn. F moves furthest. So the crystal would distort at 0 K, unless zero-point motion prevents it. Heat can make such a structure stable, which harmonic phonons can't show.", "The sums over the modes don't count as values, since they need every mode to be real. With every imaginary mode, which is 0.8% of all, taken as a real one of the same size, the sums over the zone give a mean frequency of 273 cm⁻¹, a zero-point energy of 50.8 meV per atom, and at 298 K an entropy of 26.8 and a heat capacity of 20.9 J/(K·mol of atoms). The lowest gap in the spectrum runs from 316 to 326 cm⁻¹.", "The forces are those of its calculated antiferromagnetic order at 0 K.", "The remaining notes are on the crystal's structure and ground state.", "The crystal has moments on Ag, which has no U, and in our tests on such compounds the gap in r²SCAN+U was typically a third of HSE06's."]}, "run_times": {"this_property": ["Our DFT code, r²SCAN+U single point, 92 runs (spin-polarised): from 28 s (22 atoms, 6×6×6 k-mesh) to 2.8 min (44 atoms, 108 k-points) on 16 vCPUs (AMD EPYC), summing to 2.1 h.", "Our DFT code, PBEsol+U single point, 4 runs (22 atoms, spin-polarised): from 9 s (24 k-points, light settings) to 15 s (32 k-points) on 4 vCPUs (AMD EPYC), summing to 48 s.", "Our DFT code, PBEsol+U single point (22 atoms, 144 k-points, spin-polarised): 14 s on 16 vCPUs (AMD EPYC).", "Our DFT code, PBEsol+U search for the lowest filling of the orbitals, 2 runs (22 atoms, 2×2×2 k-mesh, spin-polarised, light settings): 7 to 9 s each on 4 vCPUs (AMD EPYC).", "Our DFT code, PBEsol+U relaxation (22 atoms, 32 k-points, spin-polarised, 8 steps): 14 s on 16 vCPUs (AMD EPYC).", "Our DFT code, PBEsol+U single point with band energies, 3 runs (22 atoms, 144 k-points, spin-polarised): from 20 s (bands at 51 k-points) to 27 s (bands at 77 k-points) on 16 vCPUs (AMD EPYC), summing to 70 s.", "Our DFT code, PBEsol+U DFPT permittivity and Born charges with their ground state (22 atoms, 100 k-points, further k-points of its own for the field's response, spin-polarised): 86 s on 16 vCPUs (AMD EPYC).", "phonopy, phonon spectrum and thermal properties from given force constants (11 atoms): 3 s on 4 vCPUs (AMD EPYC).", "phonopy, phonon density of states from given force constants (11 atoms): 2 s on 4 vCPUs (AMD EPYC).", "phonopy, phonon dispersion from given force constants (11 atoms): 2 s on 4 vCPUs (AMD EPYC).", "Together these used 34 vCPU-hours."]}}